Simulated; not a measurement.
{"formula": "C6H12O", "space_group": "Pc", "property": "band gap", "method": {"name": "HSE06, without phonons or spin–orbit coupling, but for the values that name the coupling", "program": "dft", "known_error": "In our tests on crystals of molecules or rare-gas atoms, HSE06's gap was 2 to 4.6 eV narrower than our G₀W₀'s and 3.8 narrower than one measured band gap, though 0.3 above one edge of absorption."}, "notes": ["HSE06's band edges were sought on its k-mesh, at points where the ground state's bands lie at or near their edges, and where its own levels pointed to a narrower gap. So a place that symmetry doesn't fix is usually taken from those bands, and is only rough.", "Coordinates of k are in the reciprocal axes of the conventional cell."], "values": {"band_gap_eV": 7.16, "gap_type": "indirect", "valence_top_at": "near k = (0, 0.33, 0)", "conduction_bottom_at": "zone-boundary point k = (0.5, 0, 0)", "least_direct_gap_eV": 7.23, "least_direct_gap_at": "near k = (0.41, 0.04, −0.07)", "band_gap_with_spin_orbit_eV": 7.16}, "structure": {"cell": {"a": 11.876, "b": 6.284, "c": 7.939, "beta": 107.72}, "sites": [["C", "2a", 0, 0.0188, 0], ["C", "2a", 0.0486, 0.4032, 0.0826], ["C", "2a", 0.0838, 0.2037, 0.001], ["C", "2a", 0.3012, 0.2051, 0.4734], ["C", "2a", 0.3368, 0.4035, 0.391], ["C", "2a", 0.383, 0.0181, 0.4716], ["C", "2a", 0.4665, 0.4591, 0.4797], ["C", "2a", 0.5128, 0.075, 0.5584], ["C", "2a", 0.5465, 0.2715, 0.4729], ["C", "2a", 0.8379, 0.2757, 0.9951], ["C", "2a", 0.8711, 0.0789, 0.9103], ["C", "2a", 0.9197, 0.4614, 0.9912], ["H", "2a", 0.0109, 0.0291, 0.6369], ["H", "2a", 0.0234, 0.1203, 0.4348], ["H", "2a", 0.0611, 0.375, 0.2237], ["H", "2a", 0.0822, 0.2397, 0.8649], ["H", "2a", 0.1065, 0.4635, 0.5761], ["H", "2a", 0.1746, 0.1581, 0.0729], ["H", "2a", 0.2097, 0.1619, 0.4035], ["H", "2a", 0.28, 0.462, 0.8989], ["H", "2a", 0.3047, 0.2413, 0.6102], ["H", "2a", 0.3228, 0.3753, 0.2495], ["H", "2a", 0.3594, 0.1205, 0.0372], ["H", "2a", 0.3702, 0.0295, 0.8341], ["H", "2a", 0.4804, 0.4998, 0.6191], ["H", "2a", 0.4925, 0.4016, 0.9176], ["H", "2a", 0.5289, 0.1088, 0.6994], ["H", "2a", 0.5377, 0.2357, 0.3341], ["H", "2a", 0.571, 0.0568, 0.0493], ["H", "2a", 0.6845, 0.3307, 0.6824], ["H", "2a", 0.6981, 0.4574, 0.96], ["H", "2a", 0.8116, 0.0517, 0.4172], ["H", "2a", 0.8453, 0.2389, 0.1338], ["H", "2a", 0.8571, 0.113, 0.7698], ["H", "2a", 0.8936, 0.3987, 0.5525], ["H", "2a", 0.9074, 0.5021, 0.8523], ["O", "2a", 0.6683, 0.3235, 0.5524], ["O", "2a", 0.7176, 0.327, 0.9039]], "relaxed_in": "r²SCAN+rVV10", "starting_structure": "a measured one, of the deuterated compound, from the Crystallography Open Database"}, "ground_state": {"method": "r²SCAN+rVV10", "program": "dft", "energy_above_hull_meV_per_atom": 66, "band_gap_eV": 5.95, "magnetic_order": "none"}, "notes_on_the_results": {"notes": ["Spin–orbit coupling doesn't change the gap in r²SCAN on this structure, and so is taken not to change HSE06's."]}, "run_times": {"this_property": ["HSE06 single point with band energies (76 atoms, 12 k-points, bands at 8 k-points): 62 s on 16 vCPUs (AMD EPYC).", "r²SCAN single point (76 atoms, 18 k-points): 19 s on 16 vCPUs (Intel Xeon).", "r²SCAN single point (76 atoms, 72 k-points): 3 s on one H100 GPU.", "r²SCAN single point with band energies, 5 runs (76 atoms, 18 k-points): from 19 s (bands at 15 k-points) to 33 s (bands at 57 k-points) on 16 vCPUs, summing to 1.9 min.", "r²SCAN+SOC single point with band energies (76 atoms, 18 k-points, with a search for the band edges over many further k-points): 1.7 min on 16 vCPUs (AMD EPYC).", "Together these used 79 vCPU-minutes and 3 s of an H100.", "Of these, the runs added for a study of the band edges with spin–orbit coupling (methods run: r²SCAN, r²SCAN+SOC) used 63 vCPU-minutes and 3 s of an H100.", "A calculation may also rest on runs that weren't added for it."]}}